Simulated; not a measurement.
{"formula": "Si2(CN2)N2", "space_group": "Aea2", "property": "pair of antisites", "of": {"defect": "C and N on each other's sites", "charge": 0}, "method": {"name": "r²SCAN supercell, relaxed in a fixed cell", "program": "dft", "known_error": "It wasn't checked against measurement; in seven tests a larger cell changed it by up to 0.34 eV, and may change it by more where the two atoms aren't neighbours or leave their sites."}, "notes": ["Two nearby atoms of unlike elements, from among C and N, were exchanged in a supercell of 84 atoms that repeats every 10.9 Å, and all atoms were relaxed in the fixed cell.", "Only the neutral defect was calculated, though in a crystal with a gap a charged one may cost less.", "An element's sites are numbered in the order in which the structure lists them.", "The remaining notes are on the crystal's structure and ground state.", "The gap in r²SCAN is typically 20 to 30% too narrow, by our tests."], "values": {"energy_to_exchange_two_nearby_atoms_eV": 2.93}, "structure": {"cell": {"a": 5.469, "b": 13.925, "c": 4.85}, "sites": [["Si", "8b", 0.0971, 0.2023, 0], ["C", "4a", 0, 0, 0.0489], ["N", "8b", 0.0286, 0.0856, 0.0551], ["N", "8b", 0.1257, 0.2281, 0.6543]], "relaxed_in": "r²SCAN", "starting_structure": "a calculated one from the Materials Project"}, "ground_state": {"method": "r²SCAN", "program": "dft", "energy_above_hull_meV_per_atom": 85, "magnetic_order": "none"}, "notes_on_the_results": {"notes": ["The cheapest pair is C–N1 (1.20 Å), whose exchange takes 2.93 eV.", "The mean distance to the atoms that were nearest to each site goes from 1.20 to 1.20 Å with N on C's site (1 C and 1 N) and from 1.20 to 1.18 Å with C on N1's site (1 N).", "The crystal's gap in r²SCAN is 4.93 eV, and the swap leaves 2.0 empty states in it, about 4.6 eV above the valence band. Further empty levels lie down to about 0.1 eV under the conduction band, and its filled levels lie up to about 0.3 eV above the valence band.", "A learned potential (PET-OMat) gave DFT its first guess, and found no other low minimum by pushing the atoms around this pair, leaving aside any in which it goes back. Further pairs were relaxed only with that potential, which puts C–N2 (3.81 Å), C–N2 (3.77 Å) and C–N2 (3.88 Å) higher, though it can misrank them. The relaxation kept any symmetry that the pair has, which may be all that stops its atoms from going back."]}, "run_times": {"this_property": ["The learned potential PET-OMat, relaxations of a supercell with an antisite pair (84 atoms, 4 defect positions): 3.2 min on 16 vCPUs (AMD EPYC).", "r²SCAN relaxation in a fixed cell, 2 runs (84 atoms, 8 k-points): 25 s (5 steps) and 29 s (6 steps) on 16 vCPUs (AMD EPYC).", "r²SCAN single point, 3 runs (84 atoms): from 28 s to 41 s (both of those: 8 k-points, spin-polarised) on 16 vCPUs (AMD EPYC), summing to 1.7 min.", "r²SCAN single point, 2 runs (14 atoms): 8 s (48 k-points) and 9 s (96 k-points) on 4 vCPUs (AMD EPYC).", "Together these used 94 vCPU-minutes.", "Its runs, timed or not, include those on the perfect crystal."]}}